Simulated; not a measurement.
{"formula": "Ni3AgZn4", "space_group": "R-3m", "property": "Bader charges", "method": {"name": "r²SCAN, with Bader's analysis of the density", "program": "our DFT code", "known_error": "In our tests on over 100 crystals, our DFT code's and VASP's mean charges of an element differed by 0.01 e in the median, and by about 0.3 e at most, in perchlorates, where our DFT code's match a calculation with all the electrons."}, "notes": ["A Bader charge is not an oxidation state: in a salt it's usually smaller, and in an alloy it also counts how the atoms share the space.", "Our own script averages the atoms' charges, and gives any maximum of the density on a bond between two like atoms of a non-metal or metalloid to those atoms.", "Electrons between the atoms, as in an electride, count as an atom's unless the density has a maximum there."], "structure": {"cell": {"a": 4.124, "c": 20.446}, "sites": [["Ni", "3a", 0, 0, 0], ["Ni", "6c", 0, 0, 0.2507], ["Ag", "3b", 0, 0, 0.5], ["Zn", "6c", 0, 0, 0.1183], ["Zn", "6c", 0, 0, 0.3705]], "relaxed_in": "r²SCAN", "starting_structure": "a calculated one from the Alexandria database"}, "values": {"mean_charges_e": {"Ni": -0.24, "Ag": -0.3, "Zn": 0.25}, "mean_basin_volumes_Å3": {"Ni": 12.6, "Ag": 16.0, "Zn": 11.6}}, "ground_state": {"method": "r²SCAN", "program": "our DFT code", "energy_above_hull_meV_per_atom": 74, "magnetic_order": "none"}, "run_times": {"this_property": ["Our DFT code, r²SCAN single point with Bader charges (8 atoms, 864 k-points): 28 s on 4 vCPUs (AMD EPYC)."]}}